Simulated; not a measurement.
{"formula": "Ag2HgGeTe2S2", "space_group": "C2", "property": "point defect", "of": {"defect": "Ni on Ge's site"}, "method": {"name": "HSE06 supercell at one k-point, with the atoms held where r²SCAN+rVV10 left them after a search in PBEsol, and corrected for its size", "program": "VASP 6.6.1, with our DFT code for the band gap and the permittivities, our DFT code for the step to the valence-band top, and pydefect 0.10.1 for the correction", "known_error": "Twelve levels of V to Ni in five semiconductors, none an oxide or halide, lay 0.2 eV too near the valence band on average and up to 0.75. Any check of this hybrid's levels against measurement, here or in the notes, used r²SCAN's step from the supercell's highest filled level to the valence-band top. None was repeated with the hybrid's own step, which is used here. That step is calculated in our DFT code, and is taken to be the same in VASP. At its one k-point the perfect supercell has relaxed to a structure that differs by 0.06 Å (root mean square) from the crystal's own cell. The band edges are that cell's, and the supercell's may differ, so the levels' places in the gap are less sure."}, "notes": ["Where Ni has a partly filled d or f shell, its levels are less sure, since its structures and spins come from semilocal functionals, and a hybrid too can misplace such a shell.", "Only the nearest neighbours are listed, so longer bonds may be left out.", "The remaining notes are on the crystal's structure and ground state.", "r²SCAN+rVV10 puts Cu's and Ag's filled d levels too high, so such a compound's gap is typically 0.6 to 1.1 eV too narrow, and can close.", "With spin–orbit coupling a gap in r²SCAN+rVV10 is usually too narrow, so it needn't be nearer the real one than the gap without."], "caution": "Some of these results are doubtful; see the notes after them.", "structure": {"cell": {"a": 13.286, "b": 5.929, "c": 5.912, "beta": 114.69}, "sites": [["Ag", "4c", 0.245, 0, 0.3191], ["Hg", "2a", 0, 0.4226, 0], ["Ge", "2b", 0, 0.9197, 0.5], ["Te", "4c", 0.139, 0.1829, 0.8427], ["S", "4c", 0.1063, 0.7268, 0.3582]], "relaxed_in": "r²SCAN+rVV10", "starting_structure": "a calculated one from the Open Quantum Materials Database"}, "values": {"host_band_gap_eV": 0.86, "stable_charges": null, "transition_levels": [{"charges": "0/-1", "above_valence_band_eV": null, "below_conduction_band_eV": null}, {"charges": "-1/-2", "above_valence_band_eV": 0.46, "below_conduction_band_eV": 0.4}]}, "ground_state": {"method": "r²SCAN+rVV10", "program": "our DFT code", "energy_above_hull_meV_per_atom": 47, "magnetic_order": "none"}, "notes_on_the_results": {"notes": ["Charges from +2 to −4 were calculated, in a supercell of 48 atoms whose images lie 11.2 Å apart. There, at one mean-value k-point, away from Γ, VASP relaxed 35 defect structures with PBEsol, and then, with r²SCAN+rVV10, the best at each charge that the defect held. A relaxation stops, often at its first step in the second functional, once it is predicted to gain under 4 meV more in the first or 8 meV in the second, and that gain is counted. One that runs out of steps may have up to 50 meV left. The size correction (after Kumagai and Oba) uses a static permittivity of 12.4 to 16.5 by axis, from our DFT code's perturbation theory with r²SCAN. That functional gives this crystal a direct gap of only 0.45 eV, so the permittivity is a rough one, from a coarse k-mesh that avoids the points of high symmetry.", "VASP then ran HSE06 on six of the defect's structures and on the perfect cell, with the atoms held. Those are the states that were stable in r²SCAN or might become so, with any other spin that lay lowest in PBEsol but that neither of the two could hold, and the hybrid hasn't tested any other charge. The valence-band top is the perfect cell's highest level, moved by HSE06's own step from its k-point to the true top, and the gap of 0.9 eV is HSE06's by our DFT code. These values leave out spin–orbit coupling, which narrows the ground state's gap by 0.11 eV. The step from the perfect cell's highest filled level to the valence-band top is 0.20 eV, by two HSE06 runs in our DFT code on r²SCAN+rVV10's structures: the perfect supercell at its one k-point, and the crystal's own cell on a k-mesh. Having only one k-point shifts that level, usually downwards through the exact exchange, and counting the step from it cancels that error.", "The level (−1/−2) lies 0.46 eV above the valence-band top and 0.40 eV below the conduction-band bottom. It isn't known whether the defect can turn positive.", "At a charge of −2, with two unpaired electrons and 82% of the atoms' spin on one Ni, it has 2 S at 2.18 Å and 2 Te at 2.58 Å, where Ge had 2 S at 2.24 Å and 2 Te at 2.61 Å, and lies 0.3 Å off the site. At a charge of −1, with three unpaired electrons and 58% of the atoms' spin on one Ni, it has 2 S at 2.17 Å and 2 Te at 2.55 Å, where Ge had 2 S at 2.24 Å and 2 Te at 2.61 Å. At a charge of 0, with two unpaired electrons and 67% of the atoms' spin on one Ni, it has 2 S at 2.14 Å and 2 Te at 2.54 Å, where Ge had 2 S at 2.24 Å and 2 Te at 2.61 Å.", "At a charge of −2, HSE06 leaves a force of 0.7 eV/Å, net of any in the perfect cell, on an atom, so that state might gain up to some tenths of an eV by relaxing.", "These further numbers aren't settled. A state at a charge of −4 isn't counted, since a carrier is held only weakly or loosely, and a distortion that wasn't calculated might trap it. If it is counted, then by HSE06's own states, at +2, +1, 0, −1, −2 and −4, the uncounted state at a charge of −4 misses being stable by 2.37 eV. The energy of so spread an electron depends on the cell. At its one k-point, the perfect crystal's lowest empty level lies 0.84 eV above the conduction-band bottom, and the electron gains up to 0.10 eV by exchange with itself.", "In r²SCAN another spin lay about as low at a charge of −1. The hybrid may not have been run with that spin, so such a charge may be more stable than it seems here.", "With two or more holes, this defect may have a lower structure than the search found, since the atoms around it can then bond or move in more ways than were tried. So the values that this is likeliest to change aren't given, and the others are for the structures that were found."]}, "run_times": {"this_property": ["Our DFT code, r²SCAN single point, 2 runs (8 atoms): 6 s (48 k-points) and 11 s (200 k-points) on 4 vCPUs.", "Our DFT code, r²SCAN single point with band energies, 4 runs (8 atoms): from 11 s (120 k-points, bands at 10 k-points) to 35 s (120 k-points, bands at 179 k-points) on 4 vCPUs (Intel Xeon), summing to 83 s.", "Our DFT code, HSE06 single point with band energies (8 atoms, 75 k-points, bands at 3 k-points): 81 s on 16 vCPUs (AMD EPYC).", "Our DFT code, HSE06 single point (8 atoms, 75 k-points): 70 s on 16 vCPUs (AMD EPYC).", "Our DFT code, r²SCAN DFPT permittivity and Born charges with their ground state (8 atoms, 42 k-points): 4.3 min on 4 vCPUs (Intel Xeon 6975P-C).", "Our DFT code, r²SCAN DFPT Γ-point phonons with their ground state (8 atoms, 42 k-points): 33 min on 4 vCPUs (Intel Xeon 6975P-C).", "pydefect, finite-size charge corrections, 43 runs: 2 to 4 s each on 4 vCPUs (AMD EPYC), summing to 1.9 min.", "Our DFT code, HSE06 single point of the perfect supercell for the step to the valence-band top (48 atoms, 1 k-point): 34 s on 16 vCPUs (Intel Xeon).", "Our DFT code, HSE06 single point with band edges for the step to the valence-band top (8 atoms, 100 k-points): 98 s on 16 vCPUs (Intel Xeon).", "Its runs, timed or not, include those on the perfect crystal, and the semilocal search for the defect's structures."]}}